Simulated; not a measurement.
{"formula": "V5PdPt4", "space_group": "P4/mmm", "property": "magnetic moments under pressure", "method": {"name": "r²SCAN, from cells of slightly less and more volume with the shape and atoms relaxed, at 0 K", "program": "dft", "known_error": "In our tests of r²SCAN on three strongly magnetic metals, the net moment's fall with pressure was within 12% of the measured one in two of them, but three times too small in YFe₂, and in 29 crystals whose d ln m/d ln V was 1 or more, another meta-GGA found no magnetic order in half, and typically differed by a factor of two in the rest."}, "notes": ["r²SCAN can give V, Cr or Mn moments that are too large, or that the real metal lacks, and may then make it far too soft. In one test, on ten metals in which a third or more of the atoms were of those elements and had at least 1 μB, three bulk moduli were 24 to 43% below the measured ones, and the rest within 18%.", "The values leave out spin–orbit coupling.", "The remaining notes are on the crystal's structure and ground state.", "r²SCAN can give a metal moments that are too large, or that the real one lacks, and can choose the wrong order."], "values": {"log_moment_slope_with_log_volume": 4.51, "hydrostatic_bulk_modulus_GPa": 207}, "structure": {"cell": {"a": 2.706, "c": 19.398}, "sites": [["V", "1a", 0, 0, 0], ["V", "2g", 0, 0, 0.1998], ["V", "2g", 0, 0, 0.3996], ["Pd", "1d", 0.5, 0.5, 0.5], ["Pt", "2h", 0.5, 0.5, 0.0999], ["Pt", "2h", 0.5, 0.5, 0.2999]], "relaxed_in": "r²SCAN", "starting_structure": "a calculated one from the Alexandria database"}, "ground_state": {"method": "r²SCAN", "program": "dft", "energy_above_hull_meV_per_atom": 52, "magnetic_order": "antiferromagnetic"}, "notes_on_the_results": {"notes": ["With 2% less and more volume (steps of 0.02 in ln V), and the shape and atoms relaxed, in the same magnetic order, the pressure changes by +4.36 and −3.91 GPa, which is a bulk modulus of 207 GPa. Each 1% of volume changes a by 0.36% and c by 0.28%.", "The integral of the spin density's size, which is 0.65 μB per atom, changes by −9.23% when squeezed and by +8.83% when stretched, so d ln m/d ln V is 4.51."]}, "run_times": {"this_property": ["r²SCAN relaxation in a fixed cell, 7 runs (20 atoms, 324 k-points, spin-polarised): from 38 s to 75 s (both of those: 3 steps) on 16 vCPUs, summing to 6.2 min."]}}